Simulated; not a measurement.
{"material": "amorphous Si₈₉H₁₁ at 2.354 g/cm³", "family": "covalent amorphous films", "design": {"base": "Si", "second": "H", "second_percent": 11, "third": null, "third_percent": 0, "fourth": null, "fourth_percent": 0, "packing": 103}, "nominal_atomic_percent": {"H": 11.0, "Si": 89.0}, "method": "One cell of this glass, which learned potentials quenched from the melt and DFT then relaxed. One cell's values scatter about the glass's. Springs hindered gas molecules from forming while it was hot, and where there is Si they also hinder any O from bonding to C or H. The density is an input. So fast a quench leaves far more dangling bonds than a real film has, and the composition may really crystallise or unmix. VASP then calculated the cells in r²SCAN+rVV10 at one k-point, without spin. A cell counts as relaxed if no force is over 0.15 eV/Å. A learned potential proposes how the ions follow a strain or a field, and directions in which it slides are pinned. That can leave one cell's modulus a fifth too high. The moduli are Voigt's averages, an upper bound. Neighbours are counted within 0.4 Å of the sum of their covalent radii but not across four-membered rings, and their means are over the atoms other than hydrogen. The mean bond length averages each kind of bond's median, and leaves out bonds to hydrogen. The formation energy is from the elements' crystals and molecules, whose runs had their own cutoff and k-meshes, with no correction. The electrons' responses are plain r²SCAN's. The spectrum is of independent electrons on a finer mesh, with the empty bands raised by HSE06's shift. The index is at 633 nm, from ε∞ in a finite field, with that spectrum's dispersion. A defect's absorption can pull a cell's index below √ε∞.", "check_against_measurements": {"summary": "Against measurements on deposited films, at their measured densities, this method's mean error, and its root-mean-square error in a change, were: Young's modulus 15% high and 31% (9 cases, and 4 with no value); index 31% high and 76% (10 cases, and 7 with no value); dielectric constant κ 4% low and 23% (13 cases, and 1 with no value). Over amorphous materials of all sorts, they were 1% high and 2% for 50 bond lengths, and 1% high and 13% for 53 coordination numbers. The index did no better than predicting no change. No formation energy or thermal conductivity was compared.", "properties": {"Young's modulus": {"bar": "missed, with an error in a change of 31%, against a bar of 22% and 143% for predicting no change", "least_change_taken_as_resolved": "37%"}, "dielectric constant κ": {"bar": "missed, with an error in a change of 23%, against a bar of 15% and 40% for predicting no change", "least_change_taken_as_resolved": "27%"}, "mean bond length": {"bar": "missed, with an error in a change of 2.7% among films, against a bar of 2% and 22% for predicting no change", "least_change_taken_as_resolved": "4%"}, "mean coordination number": {"bar": "missed, with an error in a change of 13% (15% among films), against a bar of 10% and 69% for predicting no change", "least_change_taken_as_resolved": "17%"}}, "failed": {"refractive index": "an error in a change of 76%, against a bar of 3.5% and 18% for predicting no change"}}, "atoms_in_the_cell": {"H": 12, "Si": 97}, "density_g_per_cm3": 2.354, "youngs_modulus_gpa": 108.368, "mean_coordination": 4.01, "mean_bond_length_angstrom": 2.339, "formation_energy_ev_per_atom": 0.265, "pressure_gpa": 3.085, "bulk_modulus_gpa": 83.883, "shear_modulus_gpa": 42.177, "hse06_gap_between_levels_at_gamma_ev": 0.361, "failures": ["It gave no response to a field. Its gap in r²SCAN is under 0.25 eV, which is too narrow for a finite field."], "structure_from_the_learned_potential": {"cubic_cell_side_angstrom": 12.451, "positions_angstrom": {"H": [[10.408, 6.708, 8.689], [8.223, 7.066, 10.154], [0.304, 9.008, 3.793], [12.447, 2.363, 0.675], [4.04, 5.806, 0.907], [4.071, 10.592, 6.334], [6.989, 8.779, 8.443], [0.485, 7.805, 6.387], [9.65, 4.554, 2.931], [1.928, 5.125, 9.652], [0.422, 1.349, 2.623], [7.222, 1.689, 10.228]], "Si": [[8.613, 4.03, 9.387], [4.604, 8.095, 11.46], [5.94, 1.086, 9.772], [7.676, 1.087, 4.935], [7.567, 12.421, 0.168], [4.538, 2.108, 5.834], [8.371, 3.848, 11.718], [1.485, 7.221, 5.442], [0.85, 7.142, 11.647], [10.357, 3.413, 3.596], [6.098, 7.253, 0.514], [3.157, 3.973, 5.499], [8.764, 7.178, 2.864], [9.194, 12.262, 10.855], [3.222, 2.149, 1.347], [5.42, 6.481, 4.142], [10.985, 5.808, 6.086], [8.681, 8.784, 4.507], [9.412, 0.602, 8.595], [1.787, 8.986, 3.968], [6.642, 9.665, 5.191], [1.075, 11.984, 5.713], [0.057, 4.084, 3.128], [11.196, 7.007, 0.207], [8.205, 2.118, 0.867], [11.304, 9.532, 9.439], [2.93, 3.406, 11.852], [6.457, 4.99, 12.421], [3.923, 4.772, 3.541], [11.911, 0.68, 1.077], [2.491, 8.642, 12.386], [2.718, 5.79, 6.797], [2.8, 0.89, 6.852], [6.412, 11.872, 8.165], [7.987, 8.424, 1.031], [5.036, 8.013, 2.464], [5.763, 10.116, 3.097], [11.659, 1.201, 8.425], [4.183, 11.521, 7.502], [11.148, 9.65, 1.874], [9.843, 3.699, 5.911], [2.673, 2.603, 8.451], [9.572, 0.234, 3.841], [2.253, 8.846, 8.407], [0.035, 11.559, 9.173], [7.536, 11.603, 6.179], [4.051, 7.357, 7.786], [12.338, 6.133, 4.165], [6.276, 3.131, 6.994], [0.495, 11.185, 1.83], [3.74, 12.363, 0.855], [8.435, 2.477, 7.555], [10.912, 9.506, 7.201], [5.288, 10.127, 10.724], [3.392, 10.591, 9.442], [12.047, 2.405, 10.303], [0.436, 7.742, 9.456], [2.761, 8.009, 2.125], [11.096, 7.339, 2.527], [0.731, 10.218, 7.184], [9.924, 8.908, 12.392], [11.339, 0.461, 11.311], [7.414, 5.383, 3.576], [5.037, 6.522, 9.773], [1.535, 2.284, 3.06], [2.024, 11.279, 3.715], [9.757, 11.495, 6.885], [9.679, 7.74, 6.311], [7.676, 6.747, 7.075], [11.723, 5.973, 8.356], [4.233, 11.815, 3.064], [1.45, 2.43, 5.362], [9.449, 10.522, 3.185], [5.503, 1.127, 3.99], [4.958, 3.037, 8.961], [5.737, 7.722, 6.163], [10.407, 4.922, 12.096], [7.64, 4.754, 5.836], [2.803, 5.749, 1.774], [1.859, 11.994, 10.51], [11.772, 2.317, 6.369], [2.02, 10.935, 0.096], [5.454, 12.236, 11.706], [1.464, 5.044, 0.03], [9.271, 9.989, 10.449], [1.86, 1.9, 10.474], [7.427, 6.134, 9.296], [6.904, 3.782, 1.904], [4.791, 4.418, 10.841], [10.065, 1.629, 2.129], [10.894, 4.393, 9.882], [12.095, 3.923, 0.846], [11.231, 0.256, 5.476], [7.14, 9.948, 9.362], [4.965, 2.911, 2.643], [1.439, 4.634, 8.317], [7.618, 10.625, 1.762]]}}, "structure_relaxed_by_dft": {"cubic_cell_side_angstrom": 12.451, "positions_angstrom": {"H": [[10.151, 6.937, 8.798], [8.171, 7.161, 10.193], [0.283, 8.98, 3.861], [12.368, 2.57, 0.556], [4.069, 5.845, 0.823], [4.241, 10.432, 6.353], [7.01, 8.803, 8.444], [0.528, 7.727, 6.46], [9.675, 4.583, 3.115], [1.057, 4.64, 9.271], [0.529, 1.376, 2.304], [7.243, 1.71, 10.289]], "Si": [[8.637, 4.111, 9.463], [4.594, 8.105, 11.471], [5.966, 1.111, 9.789], [7.584, 1.133, 4.927], [7.564, 12.439, 0.202], [4.562, 2.035, 5.77], [8.366, 3.881, 11.762], [1.479, 7.161, 5.455], [0.852, 7.18, 11.631], [10.375, 3.402, 3.736], [6.11, 7.27, 0.509], [3.224, 3.927, 5.383], [8.758, 7.213, 2.896], [9.293, 12.281, 10.968], [3.259, 2.18, 1.224], [5.463, 6.465, 4.127], [10.935, 5.849, 6.169], [8.627, 8.831, 4.526], [9.421, 0.575, 8.663], [1.779, 8.923, 3.989], [6.586, 9.684, 5.234], [1.071, 11.932, 5.634], [0.043, 4.084, 3.139], [11.219, 7.039, 0.228], [8.225, 2.142, 0.883], [11.292, 9.618, 9.449], [2.912, 3.434, 11.734], [6.446, 5.0, 12.44], [3.991, 4.762, 3.446], [11.822, 0.648, 1.275], [2.491, 8.67, 12.4], [2.633, 5.645, 6.771], [2.875, 0.69, 6.78], [6.496, 11.889, 8.217], [7.981, 8.459, 1.054], [5.05, 8.014, 2.462], [5.76, 10.115, 3.103], [11.671, 1.159, 8.502], [4.295, 11.415, 7.483], [11.107, 9.657, 1.943], [9.938, 3.66, 6.05], [2.788, 2.424, 8.351], [9.569, 0.304, 3.962], [2.245, 8.846, 8.356], [0.112, 11.518, 9.019], [7.539, 11.636, 6.183], [3.964, 7.257, 7.775], [12.29, 6.123, 4.207], [6.399, 2.997, 6.918], [0.483, 11.129, 1.868], [3.704, 12.361, 0.795], [8.523, 2.536, 7.727], [10.893, 9.531, 7.205], [5.301, 10.123, 10.716], [3.404, 10.58, 9.422], [12.02, 2.429, 10.351], [0.408, 7.827, 9.458], [2.76, 7.999, 2.13], [11.09, 7.342, 2.553], [0.725, 10.201, 7.118], [9.929, 8.92, 12.432], [11.459, 0.512, 11.445], [7.481, 5.371, 3.616], [5.014, 6.528, 9.773], [1.608, 2.359, 2.943], [2.047, 11.204, 3.684], [9.785, 11.56, 6.861], [9.618, 7.79, 6.318], [7.639, 6.747, 7.083], [11.45, 6.225, 8.48], [4.203, 11.788, 2.99], [1.613, 2.253, 5.267], [9.451, 10.587, 3.26], [5.478, 1.082, 3.885], [5.025, 3.05, 8.882], [5.682, 7.689, 6.174], [10.389, 4.98, 12.112], [7.7, 4.723, 5.879], [2.84, 5.754, 1.708], [1.814, 11.992, 10.472], [12.101, 2.522, 6.624], [1.954, 10.954, 0.065], [5.456, 12.237, 11.7], [1.471, 5.077, 12.429], [9.293, 10.004, 10.51], [1.847, 1.896, 10.383], [7.419, 6.192, 9.326], [6.949, 3.801, 1.926], [4.817, 4.414, 10.803], [10.026, 1.695, 2.23], [10.927, 4.465, 9.901], [12.083, 4.025, 0.867], [11.294, 0.443, 5.557], [7.185, 9.952, 9.391], [5.0, 2.887, 2.555], [1.258, 4.147, 7.866], [7.628, 10.667, 1.808]]}}, "run_times": ["melt and quenches on learned NEPs in LAMMPS, and an anneal on PET-MAD-S 1.6, 6 runs (108 to 109 atoms): 4,333 to 5,182 s each on 4 vCPUs (AMD EPYC).", "r²SCAN+rVV10 relaxation in VASP, 6 runs (108 to 109 atoms): 299 to 768 s each on 16 vCPUs (AMD EPYC, Intel Xeon).", "r²SCAN response to a field in VASP, 2 runs (108 to 109 atoms): 1,296 to 2,215 s each on 16 vCPUs (AMD EPYC).", "r²SCAN+rVV10 force constants in VASP, 2 runs (108 to 109 atoms): 331 to 481 s each on 16 vCPUs (AMD EPYC).", "r²SCAN+rVV10 elastic constants in VASP, 6 runs (108 to 109 atoms): 518 to 802 s each on 16 vCPUs (AMD EPYC, Intel Xeon).", "HSE06 levels in VASP, 4 runs (108 to 109 atoms): 65 to 82 s each on 16 vCPUs (AMD EPYC, Intel Xeon).", "r²SCAN optical spectrum in VASP, 4 runs (108 to 109 atoms): 259 to 358 s each on 16 vCPUs (AMD EPYC, Intel Xeon).", "r²SCAN response to a field in VASP, with no result, 2 runs: 39 to 50 s each on 16 vCPUs (AMD EPYC)."]}